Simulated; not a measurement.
{"formula": "KLi3Ni4F12", "space_group": "Im-3", "property": "refractive index and optical absorption", "method": {"name": "r²SCAN+U by independent particles, moved to HSE06's gap, without excitons, local fields, phonons or spin–orbit coupling", "program": "dft", "known_error": "We have no test on magnets, and in our tests on 54 other crystals with direct gaps over 1.2 eV, it missed the refractive index measured below the gap by 3% on average."}, "notes": ["In a magnet one shift for all transitions is crude, and those within an ion's own shell, which colour many such crystals, are missing.", "The onsets share the error of HSE06's gap. In our tests on 44 magnetic insulators of 3d metals, HSE06 missed the measured gap, mostly an edge of absorption, by 0.7 eV on average, and was usually too wide.", "The remaining notes are on the crystal's structure and ground state.", "In our tests on five chlorides and bromides, the gap in r²SCAN with a U was up to 1.5 eV too narrow. We have tested no fluoride, whose gap may be several eV too narrow.", "r²SCAN+U can choose the wrong magnetic order, or give one to a crystal that really has none."], "values": {"refractive_index_at_long_wavelengths": 1.51, "electronic_permittivity": 2.28, "refractive_index_at_589_nm": 1.52, "abbe_number": 71, "onset_of_direct_absorption_at_1_per_μm_eV": 6.53, "onset_above_band_gap_eV": 0.19, "onset_of_direct_absorption_at_10_per_μm_eV": 6.63, "direct_absorption_at_589_nm_per_μm": 0, "efficiency_of_an_ideal_solar_cell_0.5_μm_thick_by_direct_absorption_percent": 0.0}, "structure": {"cell": {"a": 7.539}, "sites": [["K", "2a", 0, 0, 0], ["Li", "6b", 0, 0.5, 0.5], ["Ni", "8c", 0.25, 0.25, 0.25], ["F", "24g", 0, 0.1805, 0.3125]], "relaxed_in": "r²SCAN+U (U = 2.4 eV on Ni)", "starting_structure": "a calculated one from the Alexandria database"}, "ground_state": {"method": "r²SCAN+U", "program": "dft", "energy_above_hull_meV_per_atom": 26, "magnetic_order": "antiferromagnetic"}, "notes_on_the_results": {"notes": ["Every transition is moved up by 1.16 eV, which makes the least direct gap 6.34 eV, as in HSE06. That is also its band gap.", "The transition across r²SCAN+U's least direct gap is forbidden or nearly so: its Kane energy 2|p|²/m is under 0.01 eV. The first transition at that point whose mean Kane energy is 1 eV or more lies 1.95 eV higher.", "Up to 13 eV, the mean ε₂, smoothed by 0.1 eV, has 5 peaks, of which the lowest in energy and the most prominent are 1.4 at 7.1 eV, 0.78 at 7.6 eV, 1.3 at 10.0 eV and 1.3 at 11.4 eV."]}, "run_times": {"this_property": ["HSE06 single point with band energies (40 atoms, 3×3×3 k-mesh, bands at 3 k-points, spin-polarised): 71 s on 32 vCPUs (Intel Xeon).", "r²SCAN+U single point with independent-particle optics (40 atoms, 5×5×5 k-mesh, 315 bands, k·p interpolation between the k-points, spin-polarised): 38 s on 16 vCPUs (AMD EPYC).", "r²SCAN+U single point with independent-particle optics (40 atoms, 5×5×5 k-mesh, 1 k-point for the optics, 107 empty bands, spin-polarised): 26 s on 16 vCPUs (AMD EPYC).", "Together these used 55 vCPU-minutes."]}}